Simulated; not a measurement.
{"formula": "CaZrRuO6", "space_group": "P-31c", "property": "surface energy and work function", "of": {"face": "(0 0 0 1)", "terminations": ["Ca, with 3 O at 1.37 Å beneath it as cut", "3 O, with ZrRu at 1.07 Å beneath it as cut"]}, "method": {"name": "r²SCAN on a slab", "program": "dft", "known_error": "In our r²SCAN tests on four faces of Fe and Ni, work functions were 0.25 to 1.0 eV too low, and Fe's mean surface energy matched measurement; other magnets' are untested."}, "notes": ["The slab was started in the crystal's magnetic order, and no other was tried at the face.", "The surface stress is rough: in our test on one face of a metal, it went from 0.8 to 1.9 N/m with the mesh and the thickness.", "The moments are sizes, for each element's outermost atoms, however deep those lie. Each is within a sphere whose radius is about 0.4 of its atom's shortest bond, so a change in that bond at the face changes the value by that alone.", "The cut breaks 12.3 Ca–O (2.37 Å) bonds per nm², for the two new faces together.", "The slab's two sides differ, so its energy and stress are their means, and any pair of numbers is in the order of the terminations.", "The slab is bare and stoichiometric. A learned potential (PET-OMat) chose its cut and starting positions, from which r²SCAN relaxed it, with its middle held. A reconstruction may have been missed, and no other thickness was tried.", "The remaining notes are on the crystal's structure and ground state.", "Without a U, r²SCAN can turn an insulating oxide or halide with moments into a metal.", "r²SCAN can give a metal moments that are too large, or that the real one lacks, and can choose the wrong order."], "caution": "Some of these results are doubtful; see the notes after them.", "structure": {"cell": {"a": 5.305, "c": 9.761}, "sites": [["Ca", "2b", 0, 0, 0], ["Zr", "2c", "1/3", "2/3", 0.25], ["Ru", "2d", "2/3", "1/3", 0.25], ["O", "12i", 0.0246, 0.3764, 0.6404]], "relaxed_in": "r²SCAN", "starting_structure": "a calculated one from the Alexandria database", "slab": {"atoms": 36, "thickness_A": 19.5, "surface_cell": {"a": 5.31, "b": 5.31, "gamma": 120.0}}}, "values": {"mean_surface_energy_J_per_m2": 0.68, "work_function_eV": [5.58, 7.33], "mean_tensile_surface_stress_averaged_over_directions_N_per_m": -2.0, "outer_atoms_move_out_from_slab_middle_A": [{"Ca": -1.2}, {"O": 0.01}], "moment_within_spheres_of_topmost_atoms_μB": [{"Ru": 1.5}, {"Ru": 0.46}], "their_moment_within_spheres_in_the_crystal_μB": [{"Ru": 1.13}, {"Ru": 1.13}]}, "ground_state": {"method": "r²SCAN", "program": "dft", "energy_above_hull_meV_per_atom": 120, "magnetic_order": "ferromagnetic"}, "notes_on_the_results": {"notes": ["Relaxing moves Ca atoms by up to 1.2 Å, so the values are of a face that has rearranged, and may no longer end as it was cut.", "Another cut of this face gives 0.62 J/m².", "The remaining notes are on the crystal's structure and ground state.", "The Ru ions lie on a symmetry axis and, by a rough count from the net moment, may have their d level partly filled. Uniform strains that split it led to no clearly lower state, but no run started from a Jahn–Teller distortion that alternates from ion to ion. So r²SCAN could have missed a gap that needs such a distortion, or an order of the orbitals or charges.", "The ground state leaves out spin–orbit coupling, which is strong on Ru, and can change or remove the moments, and with them the order and any gap."]}, "run_times": {"this_property": ["The learned potential PET-OMat, first guess at the structure, which DFT may not use (18 atoms): 7 s on 4 vCPUs (Intel Xeon).", "The learned potential PET-OMat, screening and relaxations of candidate slabs, 4 runs: from 1.8 min (at most 96 atoms, 1 face) to 7.8 min (at most 96 atoms, 11 faces) on 16 vCPUs (AMD EPYC), summing to 17 min.", "r²SCAN relaxation in a fixed cell, 4 runs (spin-polarised, cell with vacuum): from 67 s (36 atoms, 49 k-points, 5 steps) to 7.5 min (72 atoms, 21 k-points, 7 steps) on 16 vCPUs (Intel Xeon), summing to 16 min.", "r²SCAN single point, 8 runs (spin-polarised): from 16 s (18 atoms, 847 k-points) to 12 min (72 atoms, 55 k-points, cell with vacuum) on 16 vCPUs, summing to 35 min.", "Together these used 18 vCPU-hours.", "These runs were for 4 cuts of its faces together."]}}